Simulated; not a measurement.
{"formula": "Mg2RhPd", "space_group": "P4/mmm", "property": "orbital make-up of the electronic states", "method": {"name": "r²SCAN, with Löwdin's projections of the states", "program": "our DFT code", "known_error": "In our tests on 61 crystals, our DFT code and VASP agreed within 0.05 eV on a centre and 1 point on a share nine times in ten, but another choice of orbitals often changes a share by 10 to 60% of itself, and typically moves a centre by 0.1 eV, or by 0.3 for an early metal's d and 0.7 for a metal's p."}, "notes": ["Our DFT code projects the states on free atoms' orbitals, made orthogonal by Löwdin's method, and our own script averages over energy, so counts and shares are approximate.", "A shell's centre is the mean energy of the middle 80% of its filled states, over all its element's atoms, and its marks are the means around their 10% and 90% points. Its count includes its share of the bonds, so a formally empty shell has one too.", "Energies are from the Fermi level, and states are counted down to −12 eV. A shell may have gaps between its marks, so its centre is a mean and needn't be a level. Weight in a distant band can pull a mark far out, and the centre too.", "Densities of states are of both spins, and are converged to about 5%, except beside narrow peaks and in dips. Those at the Fermi level are averaged over about 0.1 eV, so beside a steep edge they take in its tail."], "caution": "Some of these results are doubtful; see the notes after them.", "structure": {"cell": {"a": 3.124, "c": 6.211}, "sites": [["Mg", "2g", 0, 0, 0.2406], ["Rh", "1c", 0.5, 0.5, 0], ["Pd", "1d", 0.5, 0.5, 0.5]], "relaxed_in": "r²SCAN", "starting_structure": "a calculated one from the Open Quantum Materials Database"}, "values": {"filled_shells": {"Rh 4d": {"electrons_per_atom": 8.9, "centre_eV": -1.8, "lower_mark_eV": -3.4, "upper_mark_eV": -0.7}, "Pd 4d": {"electrons_per_atom": 9.7, "centre_eV": -3.01, "lower_mark_eV": -4.2, "upper_mark_eV": -1.7}}, "states_at_the_fermi_level_per_eV_per_atom": 0.25, "mean_states_per_eV_per_atom_in_ranges_from_the_fermi_level": {"−1.5 to 0 eV": 0.9, "−0.3 to 0 eV": 0.3, "0 to 0.3 eV": 0.23, "0 to 1.5 eV": 0.27}, "shares_at_the_fermi_level_percent": {"Rh 4d": 35, "Pd 4d": 7, "the rest": 58}, "states_at_the_fermi_level_per_eV_per_atom_of_its_element": {"Rh 4d": 0.35, "Pd 4d": 0.073}}, "ground_state": {"method": "r²SCAN", "program": "our DFT code", "energy_above_hull_meV_per_atom": 0, "magnetic_order": "none"}, "notes_on_the_results": {"notes": ["Within 1.5 eV of the Fermi level the density of states, per eV and atom and averaged over about 0.1 eV, is highest (1.49) at −1.05 eV. Within 1.5 eV of the Fermi level it is lowest (0.20) at +0.65 eV.", "The rest of the states lies in shells that aren't named, such as most elements' outer s, or in no orbital, as between the atoms. At the Fermi level it is so large that the named shells are a poor description. Most metals' empty p shells aren't projected on, so their neighbours' counts and shares take in part of that weight."]}, "run_times": {"this_property": ["Our DFT code, r²SCAN single point with density of states (4 atoms, 726 k-points, 4,851-point k-mesh for the density of states): 26 s on 4 vCPUs (Intel Xeon)."]}}